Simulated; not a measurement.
{"formula": "LaTiSi3", "space_group": "P6_3/mmc", "property": "relaxed structure and formation energy", "method": {"name": "r²SCAN", "program": "dft", "known_error": "On alloys and other crystals with few anions or none in our tests, it missed measured formation enthalpies by 0.05 eV per atom and volumes by 1.5% on average. Its competing phases and elements may have used any of our builds. Put on one zero, their energies agreed within 0.13 meV per atom in nine of ten, but about one magnetic run in fifty ended in another state."}, "notes": ["A learned potential took the relaxation's first steps, and DFT finished it. No distortion of lower symmetry was looked for, except any that an order of spins or orbitals brings, so the crystal may be unstable against one.", "The hull is built from a list of measured and predicted phases of these elements, in the same method. Most of those were relaxed by a learned potential and then loosely by DFT, which in a few left the potential's cell as it was.", "In our tests the cohesive energies of 22 transition metals missed by 0.4 eV per atom on average, and a compound carries its elements' errors in proportion.", "The states at the Fermi level are averaged over about 0.1 eV.", "Our list of phases has no other structure of this formula, so none was compared."], "structure": {"cell": {"a": 6.155, "c": 5.888}, "sites": [["La", "2c", "1/3", "2/3", 0.25], ["Ti", "2a", 0, 0, 0], ["Si", "6h", 0.7979, 0.5958, 0.25]], "relaxed_in": "r²SCAN", "before_relaxation": {"source": "a calculated one from the Alexandria database", "space_group": "P6_3/mmc", "cell": {"a": 6.162, "c": 5.837}, "sites": [["La", "2c", "1/3", "2/3", 0.25], ["Ti", "2a", 0, 0, 0], ["Si", "6h", 0.7987, 0.5974, 0.25]]}}, "values": {"formation_energy_eV_per_atom": -0.716, "energy_above_hull_meV_per_atom": 25, "cohesive_energy_eV_per_atom": 5.24, "band_gap_eV": 0.0, "states_at_fermi_level_per_eV_per_atom": 0.28, "unenhanced_sommerfeld_coefficient_mJ_per_K2_per_mol_of_atoms": 0.67, "density_g_per_cm3": 4.66, "volume_Å3_per_atom": 19.32, "magnetic_order": "none", "dimensions_of_bonding": 3, "is_polar": false, "nearest_neighbours_Å": {"Si–Si": 2.42, "Ti–Si": 2.61, "La–Si": 3.1}, "neighbours": {"La": "12 Si (6 at 3.10 and 6 at 3.26 Å) [distorted anticuboctahedron]", "Ti": "6 Si at 2.61 Å and 2 Ti at 2.94 Å", "Si": "2 Si at 2.42 Å, 2 Ti at 2.61 Å and 4 La (2 at 3.10 and 2 at 3.26 Å)"}, "shortest_distances_of_other_pairs_Å": {"La–Ti": 3.85}, "lowest_mixture_of_other_formulas": [{"formula": "LaSi2", "space_group": "I4_1/amd", "share_of_atoms": 0.6, "formation_energy_eV_per_atom": -0.705, "structure_is_from": "the Materials Project"}, {"formula": "TiSi", "space_group": "Pnma", "share_of_atoms": 0.4, "formation_energy_eV_per_atom": -0.796, "structure_is_from": "the Materials Project"}], "energy_above_that_mixture_meV_per_atom": 25}, "notes_on_the_results": {"notes": ["The formation energy is relative to double hcp La, ω-Ti (lower in r²SCAN than its usual form) and diamond Si.", "The relaxed crystal is itself among the listed phases, one built by analogy with a form of LaTiGe₃.", "No lower state came from starting with parallel spins.", "Its electrons could fill whole bands, but these overlap the next by at least 1.00 eV."]}, "run_times": {"relaxation_and_ground_state": ["The learned potential PET-MAD, first guess at the structure, which DFT may not use (10 atoms): 12 s on 4 vCPUs (Intel Xeon).", "r²SCAN single point, 5 runs (10 atoms): from 8 s (4×4×4 k-mesh, spin-polarised) to 13 s (576 k-points) on 4 vCPUs (AMD EPYC), summing to 53 s.", "r²SCAN relaxation (10 atoms, 252 k-points, 5 steps): 12 s on 4 vCPUs (AMD EPYC).", "r²SCAN single point with band energies (10 atoms, 7×7×7 k-mesh, bands at 120 k-points): 7 s on 16 vCPUs (AMD EPYC).", "Together these used 7.0 vCPU-minutes."]}}